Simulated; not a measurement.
{"defect": "one of the stack's own Si–Si bonds", "place": "0.7 Å into the Si₀.₇₅Ge₀.₂₅ from interface 2, relaxed Si₀.₇₅Ge₀.₂₅(001) under SiO₂", "stack": "SiO₂ on relaxed Si₀.₇₅Ge₀.₂₅(001)", "series": ["one of the bonds at site 2 in a stack of SiO₂ on relaxed Si₀.₅Ge₀.₅(001), and in stacks of the same bonding, by the channel's share of Ge", "the bonds between two cations or two anions in one stack, in a stack of SiO₂ on relaxed Si₀.₇₅Ge₀.₂₅(001)"], "model": "The clean cell has 212 atoms and is 11.0 × 11.0 Å in the plane. It repeats 18 Å of Si₀.₇₅Ge₀.₂₅ and 12 Å of amorphous SiO₂, with no vacuum. In the plane the Si₀.₇₅Ge₀.₂₅ has r²SCAN's lattice constant (a = 5.495 Å). The alloy is ordered, but its atoms that bond to the film's anions are all Si, and those that bear H are Ge. Its band edges are those of a 16-atom cell of another order, which in r²SCAN lay within 0.06 eV (about 10% of the gap) of the mean of six random 64-atom ones. The film is one small, fully bonded network of about 2.3 g/cm³, which stands in for the glass. The channel's atoms with one, two and three bonds to O number 5, 2 and 1 at interface 1, and 4, 3 and 2 at interface 2. The cell has the bonds of a model of SiO₂ on relaxed Si₀.₅Ge₀.₅(001). That is one of 48 networks that were annealed by switching bonds under a model of springs, with four H atoms on chosen sorts of site. The learned potential PET-MAD relaxed the lowest, and r²SCAN chose among eight for a low energy, a clean gap, a small field in the channel and a usual density. The cell was aged until 47 anneals and pushes with PET-MAD proposed nothing that r²SCAN put 0.01 eV lower. r²SCAN then relaxed its atoms and its period. A real interface has many local structures, and this is only one. The alloy's order has two planes of pure Si and two of half Ge in turn, which a trend with depth will follow.", "method": "Plane-wave PAW DFT in our DFT code, with waves that fade out about a cutoff of 510 eV and end at 561, the one k-point (¼, ¼, ¼) and 0.01 eV of Gaussian smearing. The meta-GGA r²SCAN and the screened hybrid HSE06 each relaxed all the atoms, at a fixed lattice. The learned potential PET-MAD, which knows no charge, relaxed 44 starts near this site and proposed 10 forms. Rough neutral single points, and then the relaxed states' orbitals, suggested which charges could be stable with the Fermi level between about -1.6 and 2.6 eV on HSE06's scale below. No charge past ±4 was tried, nor past ±2 in a cell that differs from the clean one only by an O atom or an added H. r²SCAN relaxed the likeliest forms, and some that were built by rule, with the charge +2, +1 or 0. In each charge that it held, it also relaxed any new form among the lowest two that another learned potential found from those forms and 32 or more distortions. That search had two rounds, whose starts and forms are counted together, repeats included. The second had more and other distortions, and handed up to twice as many forms to r²SCAN. HSE06 relaxed the lowest of them and further starts, with the charge 0. Each charge's lowest state was then solved again, in every functional, with a free spin and a search for lower electronic states. A charge counts only if it stays at the defect. Its periodic images are removed by this study's own solution of Komsa and Pasquarello's model, with a Gaussian charge and a fitted dipole between layers of calculated permittivity, lined up at the far atoms. As a check, HSE06 relaxed each state again in a cell of twice the area, without that search. A layer's band edges are calculated apart, in the same functional on a k-mesh, and lined up by the potential at its inner atoms. They are the bulk material's, and lack a thin layer's confinement, though a monolayer's are those of the lone sheet. A crystal's have r²SCAN's shift from spin–orbit coupling, which nothing else has, and a glass's lie in the tails of its bands. No energy has vibrations or temperature.", "known_errors": "Against 10 measured levels of dangling bonds at Si and SiC under SiO₂, HSE06 was 0.58 eV off on average (28% of the gap). That failed our check, as it did no better between like cases than predicting no change. On Si its +1/0 levels were on average 0.31 eV too low (28%), and its 0/−1 levels 0.13 eV too high (12%). On SiC those of a C adatom over a second-layer C, which may not be the measured centre, were 2.01 eV too high (62%). Against 46 measured levels of main-group defects in bulk crystals, placed in the middle of such stacks' channels, HSE06 gave a value for 43, and was 0.13 eV off on average (7% of the gap). That missed our marks, but beat predicting no change between like cases. Against 24 measured levels of transition metals placed likewise, HSE06 was 0.18 eV off on average (13% of the gap). That passed our check. Against 9 measured levels in insulators, which are less surely assigned, HSE06 gave a value for 7, and was 0.54 eV off on average (8% of the insulator's calculated gap), mostly too low. That missed our marks, but beat predicting no change between like cases. Against 36 measured valence offsets at insulators, HSE06 was 0.73 eV off on average (36% of their size), mostly too low. That missed our marks, but beat predicting no change between like cases. HSE06's isotropic hyperfine couplings were a median of 22% from 9 measured ones. That missed our marks, but beat predicting no change between like cases. A 4×4 k-mesh moved r²SCAN's formation energies of seven defects by up to 0.03 eV (about 1%) in a stack on Si that is 12 Å wide, and a Si vacancy's by 0.18 eV (about 5%) in one of 11 Å. The search for forms had one round unless the method says two, and it can miss a lower one, above all in a glass. After one round, a harder search put some charge over 0.1 eV lower in r²SCAN in 18 of 70 random defects, by 0.55 eV on average (19% of those formation energies) and up to 1.3. After two, a third round did so in 8 of 50 others, by 0.47 eV on average (23% of those formation energies) and up to 1.0. A state with fewer than two unpaired electrons had our DFT code's light search for lower electronic states, and its standard one lowered none of 180 such states. In 139 defects, VASP's r²SCAN levels on the same structures differed by 0.02 eV on average (0.8% of the first layer's HSE06 gap).", "notes": ["The clean stack has this site as it stands, so the formation energies are only those of charging or reshaping it.", "Other charges were tried only in r²SCAN, which gave none that HSE06 took up. This cell can't show a shallow level."], "conventions": "Edges, levels and orbitals count from each functional's own valence edge of Si₀.₇₅Ge₀.₂₅, where that layer comes nearest to the defect. A formation energy has the Fermi level there. Atoms keep their numbers in the clean stack. The near atoms' places count from the defect's centre, with z across the layers. Each is at its periodic image nearest that, so a bond may cross the cell's edge. An IAO charge is an atom's charge in our DFT code's intrinsic atomic orbitals.", "the_site_in_the_clean_stack_in_HSE06": {"atoms": [{"atom": "Si2", "bonds_angstrom": ["O 1.660", "Si 2.359", "Si 2.381", "Si 2.436"], "bond_angles_degrees": [100.8, 108.7, 109.3, 110.8, 112.0, 114.4], "iao_charge": 0.54}, {"atom": "Si7", "bonds_angstrom": ["O 1.677", "Si 2.320", "Si 2.344", "Si 2.436"], "bond_angles_degrees": [100.4, 105.9, 106.1, 106.6, 112.7, 125.2], "iao_charge": 0.49}]}, "band_edges_eV": {"HSE06": {"Si₀.₇₅Ge₀.₂₅": {"valence": 0.0, "conduction": 1.01}, "amorphous SiO₂": {"valence": -4.03, "conduction": 3.44}}, "HISS": {"Si₀.₇₅Ge₀.₂₅": {"valence": 0.0, "conduction": 1.27}, "amorphous SiO₂": {"valence": -4.54, "conduction": 4.0}}, "TASK": {"Si₀.₇₅Ge₀.₂₅": {"valence": 0.0, "conduction": 0.94}, "amorphous SiO₂": {"valence": -3.8, "conduction": 4.7}}, "r²SCAN": {"Si₀.₇₅Ge₀.₂₅": {"valence": 0.0, "conduction": 0.67}, "amorphous SiO₂": {"valence": -3.42, "conduction": 2.95}}, "G₀W₀ from HSE06, in the bulk crystal, on HSE06's scale, with no like correction to the defect's levels": {"known_error": "G₀W₀'s edges aren't shown to be better than the hybrids'. It has no vertex terms or vibrations, its gap of Si is 1.41 eV, or 26% over the 1.12 measured at room temperature, and a start from r²SCAN made seven crystals' gaps 6 to 15% narrower.", "Si₀.₇₅Ge₀.₂₅": {"valence": -0.55, "conduction": 0.72}}}, "lowest held charges as the Fermi level rises through the gap of Si₀.₇₅Ge₀.₂₅": {"HSE06": ["0"], "HISS": ["0"], "TASK": ["0"], "r²SCAN": ["0"]}, "charge_states": [{"charge": "0", "formation_energy_eV": {"HSE06": 0.0, "HISS": 0.0, "r²SCAN": 0.0}, "in_HSE06": {"net_spin_moment_mu_B": 0, "atoms": [{"atom": "Si2", "bonds_angstrom": {"O168": 1.66, "Si13": 2.359, "Si12": 2.381, "Si7": 2.436}, "bond_angles_degrees": [100.8, 108.7, 109.4, 110.8, 112.0, 114.3], "iao_charge": 0.54, "iao_charge_in_the_clean_stack": 0.54}, {"atom": "Si7", "bonds_angstrom": {"O180": 1.677, "Si16": 2.32, "Si15": 2.344, "Si2": 2.436}, "bond_angles_degrees": [100.4, 105.9, 106.1, 106.6, 112.7, 125.2], "iao_charge": 0.49, "iao_charge_in_the_clean_stack": 0.49}], "distances_across_the_defect_angstrom": {"Si2–Si7": 2.44}, "largest_move_of_a_host_atom_angstrom": {"within 5 Å": 0.0, "beyond": 0.0}, "included_correction_for_periodic_images_eV": 0.0, "near_atoms_angstrom": {"Si7": [0.94, 0.77, 0.01], "Si2": [-0.94, -0.77, -0.01], "O180": [1.66, 0.67, -1.5], "O168": [-1.29, -1.19, -1.58], "Si13": [-0.04, -2.58, 1.2], "Si15": [0.14, 2.74, 1.0], "Si12": [-2.76, 0.21, 1.17], "Si16": [2.57, 0.17, 1.55], "Si126": [2.23, -0.7, -2.17], "Si138": [-0.58, -1.04, -3.03], "Si20": [-1.42, 1.62, 2.5], "Si21": [1.29, -1.34, 2.74], "O161": [0.98, -1.42, -2.89], "O157": [2.84, -1.65, -1.0], "O111": [-0.34, 3.63, -0.3], "O194": [-0.85, 0.48, -3.53], "Si6": [3.87, -1.12, 0.18], "Ge3": [-3.91, 1.83, -0.18], "Ge5": [0.97, -4.29, -0.19]}}, "change of HSE06's formation energy in a cell of twice the area, eV": 0.0}], "charges_tried_and_not_held": {"r²SCAN": {"+2": "a hole lay in the stack's own filled states, wholly or in part", "+1": "a hole lay in the stack's own filled states, wholly or in part"}}, "run_times": ["r²SCAN relaxation in our DFT code, 8 runs (212 atoms): 44 to 148 s each on 16 vCPUs (AMD EPYC, Intel Xeon).", "search of the defect's forms with the learned potential PET-MAD, 2 runs (212 atoms): 210 to 258 s each on 16 vCPUs (AMD EPYC).", "r²SCAN single point with a search for lower states in our DFT code, 2 runs (212 atoms): 92 to 348 s each on 16 vCPUs (AMD EPYC, Intel Xeon).", "r²SCAN rough single points on the proposed forms in our DFT code, 2 runs (212 atoms): 17 to 154 s each on 16 vCPUs (AMD EPYC, Intel Xeon).", "relaxations with a learned potential, and not DFT, 2 runs (212 atoms): 6 to 12 s each on one shared H100.", "HSE06 relaxation in our DFT code, 2 runs (212 atoms): 258 to 562 s each on 16 vCPUs (AMD EPYC, Intel Xeon).", "HSE06 single point with a search for lower states in our DFT code (212 atoms): 30 s on one H200.", "HSE06 single point with a search for lower states in our DFT code (212 atoms): 870 s on 32 vCPUs (AMD EPYC 9755).", "HISS single point with a search for lower states in our DFT code (212 atoms): 640 s on 32 vCPUs (Intel Xeon).", "HISS single point with a search for lower states in our DFT code (212 atoms): 56 s on one H200.", "TASK single point with a search for lower states in our DFT code, 2 runs (212 atoms): 88 to 271 s each on 16 vCPUs (AMD EPYC, AMD EPYC 9755).", "HSE06 relaxation in our DFT code, 2 runs (424 atoms): 25 to 31 s each on one H100."]}